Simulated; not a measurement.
{"formula": "Ca2Ir2Si", "space_group": "C2/c", "property": "orbital make-up of the electronic states", "method": {"name": "r²SCAN, with Löwdin's projections of the states", "program": "our DFT code", "known_error": "In our tests on 61 crystals, our DFT code and VASP agreed within 0.05 eV on a centre and 1 point on a share nine times in ten, but another choice of orbitals often changes a share by 10 to 60% of itself, and typically moves a centre by 0.1 eV, or by 0.3 for an early metal's d and 0.7 for a metal's p."}, "notes": ["Our DFT code projects the states on free atoms' orbitals, made orthogonal by Löwdin's method, and our own script averages over energy, so counts and shares are approximate.", "A shell's centre is the mean energy of the middle 80% of its filled states, over all its element's atoms, and its marks are the means around their 10% and 90% points. Its count includes its share of the bonds, so a formally empty shell has one too.", "Energies are from the Fermi level, and states are counted down to −12 eV, or −17 for Si 3p. A shell may have gaps between its marks, so its centre is a mean and needn't be a level. Weight in a distant band can pull a mark far out, and the centre too.", "Densities of states are of both spins, and are converged to about 5%, except beside narrow peaks and in dips. Those at the Fermi level are averaged over about 0.1 eV, so beside a steep edge they take in its tail.", "The rest of the states lies in shells that aren't named, such as most elements' outer s, or in no orbital, as between the atoms. Most metals' empty p shells aren't projected on, so their neighbours' counts and shares take in part of that weight.", "The empty d shell of Ca is projected on for the shares, and not for the counts.", "The d shell of Ca is wide enough to take in part of the neighbours' states, so its weight at the Fermi level can be too high.", "These states are calculated without spin–orbit coupling, which would split Ir 5d."], "structure": {"cell": {"a": 9.676, "b": 5.82, "c": 7.287, "beta": 100.45}, "sites": [["Ca", "8f", 0.146, 0.1313, 0.1388], ["Ir", "8f", 0.1324, 0.3571, 0.51], ["Si", "4e", 0, 0.5647, 0.25]], "relaxed_in": "r²SCAN", "starting_structure": "a measured one from the Crystallography Open Database"}, "values": {"filled_shells": {"Ir 5d": {"electrons_per_atom": 8.4, "centre_eV": -2.69, "lower_mark_eV": -4.6, "upper_mark_eV": -1.2}, "Si 3p": {"electrons_per_atom": 3.0, "centre_eV": -3.91, "lower_mark_eV": -5.7, "upper_mark_eV": -1.0}}, "states_at_the_fermi_level_per_eV_per_atom": 0.23, "mean_states_per_eV_per_atom_in_ranges_from_the_fermi_level": {"−1.5 to 0 eV": 0.48, "−0.3 to 0 eV": 0.24, "0 to 0.3 eV": 0.28, "0 to 1.5 eV": 0.47}, "shares_at_the_fermi_level_percent": {"Ir 5d": 37, "Ca 3d": 22, "Si 3p": 17, "the rest": 24}, "states_at_the_fermi_level_per_eV_per_atom_of_its_element": {"Ca 3d": 0.13, "Ir 5d": 0.21, "Si 3p": 0.19}}, "ground_state": {"method": "r²SCAN", "program": "our DFT code", "energy_above_hull_meV_per_atom": 0, "magnetic_order": "none"}, "notes_on_the_results": {"notes": ["Within 1.5 eV of the Fermi level the density of states, per eV and atom and averaged over about 0.1 eV, is highest (0.73) at +1.20 eV. Within 1.5 eV of the Fermi level it is lowest (0.22) at −0.05 eV."]}, "run_times": {"this_property": ["Our DFT code, r²SCAN single point with density of states, 2 runs (10 atoms, 245 k-points, 1,521-point k-mesh for the density of states): 25 to 49 s each on 16 vCPUs.", "Of these, the runs added for the analysis of the shells used 6.7 vCPU-minutes.", "Of these, the runs added for the analysis of the Fermi level used 13 vCPU-minutes."]}}